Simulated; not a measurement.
{"formula": "LaSbP2", "space_group": "Cm", "property": "optical response and colour of a metal", "method": {"name": "r²SCAN", "program": "dft", "known_error": "In our tests on 21 metals, its reflectance near 633 nm missed the measured one by 4 percentage points in the median, but by 19 to 28 in copper, TiN and AuAl₂, and in an earlier test by 38 in VN."}, "notes": ["The spectrum is that of independent particles, without local fields or spin–orbit coupling. The free electrons' damping isn't calculated, but taken as 0.1 eV. The transitions between bands are smeared by 0.1 eV, and their lifetimes, which would smooth peaks and dips, are left out.", "A reflectance is a flat surface's at normal incidence, and the colour is that of its mirror reflection in daylight. They and ε are means over polarisations. The film is free-standing and has that mean ε, and the sunlight is AM1.5G. The sphere is far smaller than the wavelength, and a value for a range is a mean over photon energy. The dip is the lowest clear local minimum from 390 to 750 nm, and its place is only rough.", "r²SCAN misplaces the f levels of La, so the transitions from or to them are unreliable."], "caution": "Some of these results are doubtful; see the notes after them.", "structure": {"cell": {"a": 11.361, "b": 3.999, "c": 4.36, "beta": 91.62}, "sites": [["La", "2a", 0, 0, 0], ["Sb", "2a", 0.237, 0, 0.5487], ["P", "2a", 0.4525, 0, 0.4979], ["P", "2a", 0.721, 0, 0.9509]], "relaxed_in": "r²SCAN", "starting_structure": "a calculated one from the Alexandria database"}, "values": {"unscreened_plasma_energy_of_free_electrons_eV": null, "polarisation_of_plasmon_and_onset": "none, as they are those of the mean ε", "lowest_plasmon_eV": null, "interband_onset_eV": null, "reflectance_percent": {"450 nm": 50, "550 nm": 46, "633 nm": 44, "650 nm": 44}, "permittivity_at_633_nm": {"ε1": 12, "ε2": 14}, "dip_in_reflectance": {"wavelength_nm": 630, "reflectance_percent": 44}, "interband_ε2": {"0.5 eV": 11, "0.75 eV": 9.6, "1 eV": 11, "1.25 eV": 13, "1.5 eV": 19, "2 eV": 14, "3 eV": 17, "5 eV": 11}, "colour_CIELAB": {"L*": 73, "a*": 0, "b*": -4, "C*": 4}, "sunlight_absorbed_by_an_opaque_piece_percent": 53, "daylight_through_a_10_nm_film_percent": 26, "width_of_hyperbolic_range_eV": 0.0, "absorption_of_a_small_sphere_in_water_um2_per_um3": {"400 to 700 nm": 9.3, "700 to 1350 nm": 2.4}, "mean_interband_ε2_from_800_to_2500_nm": 12}, "ground_state": {"method": "r²SCAN", "program": "dft", "energy_above_hull_meV_per_atom": 86, "magnetic_order": "none"}, "notes_on_the_results": {"notes": ["In this method it is a semimetal, whose few free carriers depend on how the Fermi level is smeared. Their plasma energy comes out about 0.6 eV (0.7 along c, 0.6 along b and 0.2 perpendicular to the bc plane), which is too rough to count as a value, and the plasmon gets none either.", "Up to 8 eV, the mean ε₂ of the transitions between bands has local peaks of 21 at 1.6 eV, 19 at 2.7 eV and 19 at 3.6 eV. It is already over 1 at 0.3 eV, the lowest energy that is looked at, so no onset is given.", "At 633 nm, depending on the polarisation, the reflectance runs from 40 to 46%, a contrast of 6 points.", "The absorption of a small sphere of it in water has no strong, clear peak between 0.5 and 5 eV, but rises to 47 μm² per μm³ by 5 eV. The sphere's plasmon needs ε₁ near −3.5 and a small ε₂.", "From 4.17 eV to 4.58 eV, ε₁ is negative for one polarisation and positive for another, and that is the widest of several such stretches. But to count as hyperbolic it has to be larger in size than ε₂ in both, and no such range is 0.05 eV wide. Within that stretch it comes nearest at 4.32 eV, where ε is −1.4 + 10i at 8° from c and 0.69 + 13i nearly perpendicular to the bc plane.", "The remaining notes are on the crystal's structure and ground state.", "The ground state's bands, in r²SCAN, touch or overlap only slightly, and that functional can close a real gap."]}, "run_times": {"this_property": ["r²SCAN single point with independent-particle optics (4 atoms, 648 k-points, 324-point k-mesh for the optics, 59 bands, k·p interpolation between the k-points): 50 s on 4 vCPUs (AMD EPYC)."]}}